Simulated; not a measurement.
{"formula": "MgZn7Se8", "space_group": "F-43m", "property": "Seebeck coefficient against doping and temperature", "of": {"carriers": "holes"}, "method": {"name": "Boltzmann equation at a constant relaxation time, on HSE06's bands with spin–orbit coupling, as our own script fitted them to its levels and r²SCAN's", "program": "The DFT code and BoltzTraP2 26.3.1"}, "notes": ["BoltzTraP2 interpolated the bands from 38 k-points that symmetry leaves distinct, and misses further points near the edges by about 3 meV.", "Each mass is that of one parabolic band with as many holes and the same conductivity or Seebeck coefficient.", "While one sign of carrier conducts, the coefficient depends on how the relaxation time changes with energy, and not on its length. The second set of values has scattering in proportion to the density of states, which in doped crystals missed measurements by more, nearly always falling short, and sometimes had the wrong sign.", "The highest power factor is sought among the dopings of 10¹⁷ to 10²¹ per cm³ that give the coefficient the carriers' own sign, and leave the Fermi level within 0.5 eV of the gap.", "Doping only moves the Fermi level in the static crystal's bands, which is crude at 10²¹ per cm³. Phonon drag and polarons are left out, and whether the crystal can be so doped or so heated isn't calculated.", "The remaining notes are on the crystal's structure and ground state.", "The gap in r²SCAN is typically 20 to 30% too narrow, by our tests."], "caution": "Some of these results are doubtful; see the notes after them.", "values": {"net_doping_per_cm3": [1e+18, 1e+19, 1e+20, 1e+21], "seebeck_coefficient_microvolt_per_K": {"300 K": [507, 311, 136, 47], "600 K": [609, 411, 224, 86], "900 K": [671, 473, 280, 117]}, "seebeck_coefficient_with_scattering_by_density_of_states_microvolt_per_K": {"300 K": [448, 255, 90, 15], "600 K": [542, 345, 160, 37], "900 K": [600, 402, 210, 62]}, "conductivity_over_relaxation_time_1e18_per_ohm_m_s": {"300 K": [0.039, 0.39, 3.7, 31], "600 K": [0.036, 0.36, 3.5, 30], "900 K": [0.033, 0.33, 3.3, 28]}, "fermi_level_below_the_valence_band_top_eV": {"300 K": [-0.09, -0.02, 0.06, 0.26], "600 K": [-0.23, -0.11, 0.02, 0.25], "900 K": [-0.41, -0.23, -0.04, 0.23]}, "conductivity_mass_in_electron_masses": {"300 K": [0.72, 0.72, 0.75, 0.9], "600 K": [0.78, 0.78, 0.81, 0.93], "900 K": [0.85, 0.85, 0.87, 0.99]}, "seebeck_mass_in_electron_masses": {"300 K": [1.1, 1.1, 1.2, 1.6], "600 K": [1.2, 1.2, 1.3, 1.5], "900 K": [1.3, 1.3, 1.3, 1.5]}, "highest_power_factor_over_relaxation_time_1e10_W_per_m_K2_s": {"300 K": 7.0, "600 K": 23, "900 K": 40}, "doping_at_that_power_factor_per_cm3": {"300 K": 1e+20, "600 K": 6e+20, "900 K": 7e+20}, "seebeck_coefficient_at_that_power_factor_microvolt_per_K": {"300 K": 127, "600 K": 108, "900 K": 139}, "gap_of_these_bands_eV": 2.37}, "structure": {"cell": {"a": 11.402}, "sites": [["Mg", "4a", 0, 0, 0], ["Zn", "4b", 0.5, 0.5, 0.5], ["Zn", "24g", 0, 0.25, 0.25], ["Se", "16e", 0.128, 0.128, 0.128], ["Se", "16e", 0.6251, 0.6251, 0.6251]], "relaxed_in": "r²SCAN", "starting_structure": "an ordered model of a disordered alloy, made by putting other elements into a structure from the Materials Project or the Crystallography Open Database and relaxing it with the learned potential PET-OMat"}, "ground_state": {"method": "r²SCAN", "program": "dft", "energy_above_hull_meV_per_atom": 9, "magnetic_order": "none"}, "notes_on_the_results": {"notes": ["The bands are r²SCAN's, corrected by a fit to HSE06's own levels at 33 k-points. Near the edges the fit misses a point that is left out of it by about 1 meV, on average.", "The bands have a gap of 2.37 eV, against a gap of 1.83 eV in r²SCAN with spin–orbit coupling.", "Within 0.3 eV of their top, the valence bands have maxima at Γ (one valley, shared by 2 bands)."], "on_the_method": {"known_error": "In our only tests with gaps over 1 eV in r²SCAN, on three oxides and TiCoSb, whose gaps reach 2.2 eV, it fell short of all 14 measured coefficients, typically by a third."}}, "run_times": {"this_property": ["r²SCAN+SOC single point with band energies, 4 runs (16 atoms, 3×3×3 k-mesh): from 11 s (bands at 3 k-points) to 32 s (bands at 32 k-points) on 16 vCPUs (AMD EPYC), summing to 86 s.", "r²SCAN+SOC single point with band energies (16 atoms, 3×3×3 k-mesh, bands at 2 k-points): 25 s on 4 vCPUs (AMD EPYC).", "Gaussian-process model of a hybrid's correction to the bands, 3 runs: 1 to 2 s each on 4 vCPUs (AMD EPYC), summing to 5 s.", "HSE06+SOC single point with band energies, 3 runs (16 atoms, 2×2×2 k-mesh, light settings): from 2.7 min (bands at 9 k-points) to 4.0 min (bands at 12 k-points) on 32 vCPUs (AMD EPYC), summing to 9.7 min.", "BoltzTraP2, band interpolation and Boltzmann transport (16 atoms, 30 bands, 38 irreducible k-points): 8 s on 4 vCPUs (AMD EPYC).", "BoltzTraP2, band interpolation and search for valleys (16 atoms, 30 bands, 38 irreducible k-points): 5 s on 4 vCPUs (AMD EPYC).", "Together these used 5.6 vCPU-hours."]}}